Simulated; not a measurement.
{"formula": "MnNi14Sb", "space_group": "P4/mmm", "property": "Bader charges", "method": {"name": "r²SCAN, with Bader's analysis of the density", "program": "our DFT code", "known_error": "In our tests on over 100 crystals, our DFT code's and VASP's mean charges of an element differed by 0.01 e in the median, and by about 0.3 e at most, in perchlorates, where our DFT code's match a calculation with all the electrons."}, "notes": ["Sites are numbered by element in the order of the structure's list, and are given only where an element's atoms differ by 0.05 e or more.", "A Bader charge is not an oxidation state: in a salt it's usually smaller, and in an alloy it also counts how the atoms share the space.", "Our own script averages the atoms' charges, and gives any maximum of the density on a bond between two like atoms of a non-metal or metalloid to those atoms.", "Electrons between the atoms, as in an electride, count as an atom's unless the density has a maximum there.", "The values leave out spin–orbit coupling.", "The remaining notes are on the crystal's structure and ground state.", "r²SCAN can give a metal moments that are too large, or that the real one lacks, and can choose the wrong order."], "values": {"mean_charges_e": {"Mn": 0.7, "Ni": -0.07, "Sb": 0.34}, "charges_of_unlike_sites_e": {"Ni1": 0.02, "Ni2": 0.02, "Ni3": -0.01, "Ni4": -0.19, "Ni5": -0.09}, "mean_basin_volumes_Å3": {"Mn": 10.3, "Ni": 11.0, "Sb": 15.5}}, "structure": {"cell": {"a": 5.031, "c": 7.102}, "sites": [["Mn", "1a", 0, 0, 0], ["Ni", "1b", 0, 0, 0.5], ["Ni", "1d", 0.5, 0.5, 0.5], ["Ni", "2e", 0, 0.5, 0.5], ["Ni", "2f", 0, 0.5, 0], ["Ni", "8r", 0.2465, 0.2465, 0.2619], ["Sb", "1c", 0.5, 0.5, 0]], "relaxed_in": "r²SCAN", "starting_structure": "a calculated one from the Alexandria database"}, "ground_state": {"method": "r²SCAN", "program": "our DFT code", "energy_above_hull_meV_per_atom": 42, "magnetic_order": "ferromagnetic"}, "run_times": {"this_property": ["Our DFT code, r²SCAN single point with Bader charges (16 atoms, 1,210 k-points, spin-polarised): 71 s on 16 vCPUs (AMD EPYC)."]}}